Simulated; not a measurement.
{"material": "amorphous SiO₂/largely crystalline HfO₂ with an oxide layer of 75% Sc and 25% Ti", "family": "dipole layers between amorphous silica and largely crystalline hafnia", "design": {"dopant": "Ti", "codopant": "Sc", "share": 75}, "added_cations_1e14_per_cm2": {"Sc": 5.44, "Ti": 1.81}, "method": "Learned potentials made this structure. NEP89 quenched the two films, and PET-MAD relaxed them, and then, with every mass set to 25 u, melted the middle of the stack at 5000 K, held it at 3200 K for 4.5 ps, cooled it to 1400 K in 9 ps and then to 100 K, and relaxed it. r²SCAN at 500 eV (PAW, Γ point, dipole correction) then relaxed it for up to 12 steps, towards 0.12 eV/Å. Atoms tagged 0 stayed where the potentials put them, and those tagged 2 moved as one body. The undoped stacks' and crystalline oxides' values were calculated beforehand in the DFT code, with the same PAW files. A threshold shift is the vacuum step of a blank, which is the same stack with a layer of HfO₂, less this stack's.", "check_against_measurements": "This method missed its check: for six elements, differences between mean shifts were 0.32 V off, where 0.25 was allowed and predicting no change gives 0.44. That supports a large change's direction, and not its size. The other quantities are unchecked. Measured with Sc alone, in other stacks: −0.05 V for a whole film of its oxide, with fixed charge taken out (Adachi et al., ECS Transactions 11(4), 157, 2007). Measured with Ti alone, in other stacks: about +0.25 V for 1 nm of its oxide (Maeng et al., Applied Physics Letters 96, 082905, 2010).", "limits": "There is no silicon channel, gate metal or fixed charge, and the layer was put at the interface by hand. The potentials have no explicit long-range electrostatics. PET-MAD's energies favour large dipoles more than r²SCAN's do, so it probably exaggerates differences between layers. The slab's free faces can set its gap. The melt's height is fixed by an assumed volume for each oxide, which the added thickness mostly repeats.", "note": "This is one small glass. Its step scatters from glass to glass by 0.6 to 1.2 V, depending on the layer, so only the mean of many is a prediction. A state's shares are as the DFT code divides it among the atoms, and another division would give other shares.", "zero_of_the_shifts": "The blank only adds HfO₂ to HfO₂, which should shift nothing, yet its vacuum step lies 0.26 ± 0.05 V from that of the stack with no layer, for an unknown cause. So the zero of these shifts is unsure by about that much, and those from the blank were mostly more negative than the measured ones. This layer's mean shift is negative from the blank and positive from the stack with no layer, so the calculation doesn't show which way it moves a threshold.", "threshold_shift_of_all_cells_V": {"mean": -0.134, "standard_error": 0.06, "cells": 128, "mean_from_the_stack_with_no_layer": 0.131}, "r2SCAN": {"vacuum_step_hafnia_less_silica_eV": -1.492, "slab_gap_eV": 3.669, "highest_filled_state_shares": {"O": 0.95, "Si": 0.03, "Hf": 0.0, "Sc": 0.01, "Ti": 0.01}, "lowest_empty_state_shares": {"O": 0.21, "Si": 0.02, "Hf": 0.0, "Sc": 0.0, "Ti": 0.77}, "threshold_shift_V": 0.075, "largest_force_left_eV_per_angstrom": 0.092, "dopants": {"Sc": {"effective_coordination_number": 4.94, "oxygen_bond_angstrom": 2.086, "share_of_its_oxygens_on_Si": 0.41, "share_of_its_oxygens_on_Hf": 0.76}, "Ti": {"effective_coordination_number": 4.53, "oxygen_bond_angstrom": 1.881, "share_of_its_oxygens_on_Si": 0.7, "share_of_its_oxygens_on_Hf": 0.3}}, "Si_O_Si_bridges": 39, "oxygens_on_one_Si": 18, "O_O_bonds": 0}, "structure_from_the_learned_potentials": {"cell_angstrom": [10.5, 10.5, 29.0], "elements": "O O O O O O Si O O O O O Si Si O O Si O O Si O O Si Si O O O Si O Si Si O O O O O Si O O O Si O O Si Si Si O Si Si Si Si Si O O Si Si O O O O O Si O O Si O O O O O O O Hf O Hf Hf O Hf Hf Hf O Hf O O O O O O O Hf Hf O Hf Hf O O O O Hf O O O Hf O O O O Hf O O O O O Hf O O O Hf Hf Hf O Hf O O O Hf Hf O O O O O O O O O O Hf Hf O O O Hf O O O O O Sc Ti O O Sc O O Sc O Sc O Ti O O Sc O Sc", "tags": "110111010000111101000011111101010110011010100010111110011111100110000001211121212222122121212111212211212112111221112111122221221122122221211122111111111111111111111", "positions_angstrom": [[7.748, 4.784, 11.194], [4.397, 0.173, 10.74], [5.738, 10.232, 6.378], [4.854, 5.527, 15.863], [6.448, 4.017, 17.684], [4.439, 2.639, 9.623], [6.43, 6.566, 7.606], [1.638, 7.639, 11.934], [1.25, 0.537, 7.491], [0.655, 1.933, 5.371], [3.642, 8.702, 6.816], [6.142, 5.999, 9.128], [1.528, 3.667, 13.48], [4.938, 6.527, 10.099], [10.055, 1.327, 9.173], [3.521, 6.641, 13.757], [0.728, 7.141, 8.007], [2.158, 1.623, 9.639], [9.621, 7.134, 5.46], [8.644, 1.46, 8.345], [10.139, 5.967, 7.765], [3.02, 0.403, 5.698], [2.004, 6.645, 13.149], [5.13, 9.28, 14.884], [5.747, 7.751, 14.763], [5.24, 9.851, 13.347], [9.526, 7.82, 10.815], [9.628, 7.611, 16.785], [0.461, 9.756, 5.265], [4.975, 6.351, 14.48], [0.999, 1.764, 8.528], [1.614, 5.136, 12.75], [2.16, 6.698, 7.355], [1.13, 7.606, 9.488], [3.95, 3.086, 12.284], [4.944, 6.432, 6.892], [1.363, 0.512, 5.874], [7.879, 2.527, 9.4], [8.338, 4.841, 13.719], [7.773, 0.113, 8.119], [3.743, 1.172, 9.611], [8.379, 9.39, 5.949], [6.928, 2.398, 14.09], [7.14, 9.61, 7.006], [4.124, 10.233, 6.755], [3.674, 7.267, 7.527], [2.828, 3.636, 14.514], [10.28, 2.947, 6.355], [0.607, 8.334, 10.832], [8.414, 8.289, 11.881], [0.06, 8.647, 14.145], [7.796, 3.125, 10.941], [8.443, 3.185, 16.039], [0.056, 8.493, 7.412], [9.87, 8.713, 5.959], [4.747, 3.49, 10.961], [1.04, 7.338, 14.331], [0.601, 9.906, 11.131], [1.328, 2.361, 12.57], [3.156, 4.242, 17.783], [5.879, 10.295, 15.93], [9.252, 5.818, 6.408], [8.962, 2.128, 6.893], [7.553, 7.059, 12.447], [7.39, 5.488, 12.626], [9.746, 4.379, 5.764], [3.961, 7.389, 9.122], [6.796, 8.162, 7.669], [7.65, 5.815, 6.814], [4.055, 0.388, 8.249], [0.745, 3.134, 7.671], [9.349, 8.813, 13.1], [5.136, 6.623, 22.204], [8.48, 1.648, 20.067], [3.096, 2.866, 16.323], [8.388, 0.183, 18.615], [5.135, 2.739, 23.678], [7.118, 7.824, 19.553], [3.385, 4.035, 23.308], [10.456, 0.548, 15.786], [1.636, 2.74, 23.68], [6.887, 9.286, 23.305], [10.386, 0.256, 21.919], [6.886, 2.785, 21.723], [3.518, 9.525, 18.231], [5.138, 7.991, 23.676], [5.135, 10.431, 23.73], [1.693, 1.63, 20.074], [3.384, 2.784, 21.723], [10.301, 2.958, 19.526], [3.386, 9.286, 23.305], [8.902, 8.466, 17.97], [6.883, 4.035, 23.308], [8.392, 4.718, 17.393], [5.148, 7.073, 19.915], [3.274, 6.834, 17.936], [3.386, 0.257, 21.916], [8.554, 0.431, 16.528], [8.634, 6.621, 22.206], [10.389, 8.036, 21.719], [1.47, 1.755, 16.35], [8.842, 9.441, 20.122], [10.386, 9.283, 23.307], [1.126, 9.735, 16.907], [3.387, 5.508, 21.919], [9.756, 8.677, 15.567], [3.441, 1.668, 18.087], [1.635, 6.621, 22.203], [1.576, 4.085, 19.85], [1.548, 6.801, 20.049], [6.89, 6.462, 18.064], [8.636, 7.99, 23.677], [8.635, 10.432, 23.735], [6.697, 2.99, 19.54], [0.814, 10.071, 14.118], [7.336, 9.426, 11.42], [10.387, 2.783, 21.726], [6.938, 1.602, 15.899], [10.317, 8.128, 19.651], [1.781, 0.398, 18.422], [10.308, 1.2, 18.334], [5.137, 1.372, 22.205], [3.387, 8.034, 21.721], [1.635, 5.181, 23.731], [5.135, 5.181, 23.732], [5.092, 5.587, 18.016], [1.636, 1.371, 22.207], [8.637, 2.741, 23.68], [6.536, 9.603, 18.849], [4.994, 4.256, 19.695], [8.632, 5.181, 23.734], [6.884, 5.507, 21.918], [1.427, 9.364, 19.663], [6.889, 8.036, 21.72], [1.635, 7.99, 23.674], [6.888, 0.259, 21.918], [1.637, 10.431, 23.733], [3.322, 3.048, 19.669], [10.385, 4.035, 23.309], [4.916, 2.34, 15.725], [0.546, 7.221, 17.57], [8.778, 6.77, 20.109], [8.638, 1.373, 22.209], [10.383, 5.508, 21.92], [8.905, 2.502, 11.952], [3.609, 9.108, 15.358], [6.232, 2.93, 11.43], [0.174, 3.759, 14.404], [3.216, 8.03, 19.666], [8.967, 3.177, 14.152], [5.836, 5.338, 13.392], [9.539, 1.346, 14.167], [1.547, 5.498, 18.41], [5.088, 1.583, 20.044], [6.788, 1.54, 18.036], [5.119, 3.25, 13.827], [8.938, 6.275, 16.295], [0.03, 0.958, 12.332], [5.181, 7.674, 11.244], [5.485, 9.45, 11.611], [10.422, 4.304, 17.922], [8.46, 4.013, 19.363], [5.096, 0.324, 18.292], [4.488, 5.1, 10.733], [2.513, 8.333, 16.695]]}, "structure_after_r2SCAN": {"cell_angstrom": [10.5, 10.5, 29.0], "elements": "O O O O O O Si O O O O O Si Si O O Si O O Si O O Si Si O O O Si O Si Si O O O O O Si O O O Si O O Si Si Si O Si Si Si Si Si O O Si Si O O O O O Si O O Si O O O O O O O Hf O Hf Hf O Hf Hf Hf O Hf O O O O O O O Hf Hf O Hf Hf O O O O Hf O O O Hf O O O O Hf O O O O O Hf O O O Hf Hf Hf O Hf O O O Hf Hf O O O O O O O O O O Hf Hf O O O Hf O O O O O Sc Ti O O Sc O O Sc O Sc O Ti O O Sc O Sc", "tags": "110111010000111101000011111101010110011010100010111110011111100110000001211121212222122121212111212211212112111221112111122221221122122221211122111111111111111111111", "positions_angstrom": [[7.699, 4.61, 11.161], [4.31, 0.096, 10.765], [5.738, 10.232, 6.378], [4.615, 4.991, 15.608], [6.056, 3.245, 17.42], [4.355, 2.594, 9.644], [6.43, 6.566, 7.606], [1.293, 7.392, 12.008], [1.25, 0.537, 7.491], [0.655, 1.933, 5.371], [3.642, 8.702, 6.816], [6.142, 5.999, 9.128], [1.196, 3.402, 13.501], [4.9, 6.47, 10.085], [10.049, 1.335, 9.165], [3.334, 6.344, 13.628], [0.728, 7.141, 8.007], [2.115, 1.555, 9.662], [9.621, 7.134, 5.46], [8.644, 1.46, 8.345], [10.139, 5.967, 7.765], [3.02, 0.403, 5.698], [1.782, 6.365, 13.147], [4.787, 8.932, 14.909], [5.48, 7.428, 14.817], [4.966, 9.566, 13.41], [9.314, 7.66, 10.659], [9.255, 7.062, 16.675], [0.461, 9.756, 5.265], [4.772, 6.046, 14.366], [0.999, 1.764, 8.528], [1.315, 4.877, 12.785], [2.16, 6.698, 7.355], [1.081, 7.528, 9.518], [3.812, 3.076, 12.297], [4.944, 6.432, 6.892], [1.363, 0.512, 5.874], [7.826, 2.457, 9.388], [8.095, 4.566, 13.718], [7.773, 0.113, 8.119], [3.698, 1.115, 9.629], [8.379, 9.39, 5.949], [6.573, 2.254, 14.2], [7.14, 9.61, 7.006], [4.124, 10.233, 6.755], [3.674, 7.267, 7.527], [2.466, 3.325, 14.56], [10.28, 2.947, 6.355], [0.395, 8.157, 10.833], [8.237, 8.052, 11.798], [-0.154, 8.286, 14.15], [7.672, 2.97, 10.936], [8.216, 2.709, 16.061], [0.056, 8.493, 7.412], [9.87, 8.713, 5.959], [4.659, 3.43, 10.99], [0.936, 7.048, 14.442], [0.395, 9.719, 11.15], [1.094, 2.108, 12.566], [2.779, 3.603, 17.692], [5.412, 9.938, 16.029], [9.252, 5.818, 6.408], [8.962, 2.128, 6.893], [7.371, 6.83, 12.36], [7.235, 5.262, 12.586], [9.746, 4.379, 5.764], [3.961, 7.389, 9.122], [6.796, 8.162, 7.669], [7.65, 5.815, 6.814], [4.055, 0.388, 8.249], [0.745, 3.134, 7.671], [9.234, 8.405, 13.016], [4.659, 5.891, 22.113], [8.067, 0.927, 19.996], [2.632, 2.261, 16.228], [7.895, -0.505, 18.504], [4.658, 2.007, 23.586], [6.639, 7.152, 19.492], [2.908, 3.303, 23.216], [9.965, 0.142, 15.81], [1.159, 2.007, 23.588], [6.41, 8.554, 23.214], [9.909, -0.476, 21.828], [6.408, 2.053, 21.632], [3.05, 8.837, 18.202], [4.661, 7.259, 23.584], [4.658, 9.699, 23.638], [1.228, 0.948, 20.003], [2.906, 2.052, 21.631], [9.862, 2.271, 19.454], [2.908, 8.553, 23.214], [8.522, 7.919, 17.853], [6.406, 3.303, 23.216], [7.976, 4.194, 17.423], [4.672, 6.358, 19.811], [2.874, 6.174, 17.765], [2.908, -0.475, 21.824], [8.028, -0.017, 16.454], [8.156, 5.889, 22.114], [9.912, 7.304, 21.628], [0.915, 1.39, 16.254], [8.298, 8.707, 20.051], [9.909, 8.551, 23.215], [0.76, 9.214, 16.776], [2.91, 4.776, 21.827], [9.384, 8.128, 15.464], [2.97, 0.981, 17.958], [1.158, 5.889, 22.112], [1.169, 3.379, 19.736], [1.096, 6.094, 19.948], [6.449, 5.725, 18.015], [8.159, 7.258, 23.585], [8.158, 9.7, 23.643], [6.254, 2.286, 19.512], [0.493, 9.748, 14.177], [7.199, 9.272, 11.478], [9.909, 2.051, 21.634], [6.499, 1.432, 16.019], [9.833, 7.448, 19.567], [1.351, -0.334, 18.415], [9.871, 0.524, 18.225], [4.66, 0.64, 22.113], [2.91, 7.302, 21.629], [1.158, 4.449, 23.639], [4.658, 4.449, 23.641], [4.632, 4.907, 17.873], [1.158, 0.639, 22.116], [8.16, 2.008, 23.589], [6.061, 8.868, 18.678], [4.597, 3.567, 19.529], [8.155, 4.449, 23.642], [6.407, 4.775, 21.826], [0.95, 8.664, 19.636], [6.412, 7.304, 21.628], [1.158, 7.258, 23.583], [6.411, -0.473, 21.826], [1.159, 9.698, 23.641], [2.909, 2.332, 19.571], [9.907, 3.303, 23.218], [4.465, 1.858, 15.619], [0.149, 6.657, 17.489], [8.316, 6.059, 19.978], [8.16, 0.64, 22.117], [9.906, 4.775, 21.828], [8.68, 2.263, 12.002], [3.267, 8.65, 15.339], [6.118, 2.801, 11.404], [-0.162, 3.463, 14.393], [2.761, 7.317, 19.559], [8.629, 2.842, 14.126], [5.666, 5.15, 13.263], [9.213, 1.013, 14.146], [1.117, 4.835, 18.316], [4.588, 0.902, 19.977], [6.323, 0.857, 18.088], [4.759, 3.152, 13.991], [8.528, 5.719, 16.279], [-0.213, 0.703, 12.373], [5.062, 7.582, 11.278], [5.344, 9.338, 11.658], [9.954, 3.744, 17.953], [7.984, 3.312, 19.332], [4.647, -0.385, 18.067], [4.446, 5.036, 10.683], [2.075, 7.727, 16.508]]}, "run_times": ["melt and quench of 2 cells with the learned potential PET-MAD, 64 runs (165 atoms): 2,443 to 5,454 s each on 4 vCPUs (AMD EPYC, Intel Xeon).", "r²SCAN relaxation, 128 runs (165 atoms): 82 to 1,142 s each on 16 vCPUs (AMD EPYC, Intel Xeon).", "HSE06 single point, 4 runs (165 atoms): 401 to 666 s each on 16 vCPUs (AMD EPYC)."]}